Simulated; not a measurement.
{"formula": "CuF2", "space_group": "Cmmm", "property": "magnetic ground state among collinear orders", "method": {"name": "r²SCAN", "program": "dft", "known_error": "On insulators without a U in our tests, it told rightly whether a magnet has a net moment or is an antiferromagnet in 124 of 135, missed measured ordered moments by 0.4 μB on average, and gave an order to 9 of 22 that really have none. Its competing phases and elements may have used any of our builds. Put on one zero, their energies agreed within 0.13 meV per atom in nine of ten, but about one magnetic run in fifty ended in another state."}, "notes": ["The moments are spins alone, and a site's is that within a sphere whose radius is about 0.4 of its atom's shortest bond."], "caution": "Some of these results are doubtful; see the notes after them.", "values": {"magnetic_order": "antiferromagnetic", "kind_of_order_is_decided_in_this_method": true, "net_moment_μB_per_formula_unit": 0.0, "site_moments_μB": {"Cu": [0.7, -0.7]}, "list_of_orders": [{"order": "the ground state's order (spins opposed in half of the Cu–Cu pairs at 3.14 Å, all at 3.71 Å, all at 3.89 Å and all at 4.93 Å)", "energy_meV_per_magnetic_atom": -131}, {"order": "spins opposed in half of the Cu–Cu pairs at 3.14 Å, all at 3.71 Å, all at 3.89 Å and none at 4.93 Å", "energy_meV_per_magnetic_atom": -131}, {"order": "spins opposed in none of the Cu–Cu pairs at 3.14 Å, all at 3.71 Å, none at 3.89 Å and none at 4.93 Å", "energy_meV_per_magnetic_atom": -82}, {"order": "spins opposed in all of the Cu–Cu pairs at 3.14 Å, all at 3.71 Å, none at 3.89 Å and none at 4.93 Å", "energy_meV_per_magnetic_atom": -82}, {"order": "parallel spins", "energy_meV_per_magnetic_atom": 0}]}, "structure": {"cell": {"a": 3.836, "b": 5.052, "c": 3.696}, "sites": [["Cu", "2a", 0, 0, 0], ["F", "2b", 0.5, 0, 0], ["F", "2d", 0, 0, 0.5]], "relaxed_in": "r²SCAN", "starting_structure": "a calculated one from the Open Quantum Materials Database"}, "ground_state": {"method": "r²SCAN", "program": "dft", "energy_above_hull_meV_per_atom": 93}, "notes_on_the_results": {"notes": ["By their coarse meshes of k-points, the list's energies can be several meV off.", "The crystal's relaxation began in space group P-1 with 3 atoms in the primitive cell, and ended within 0.03 Å of the higher symmetry of space group Cmmm.", "The crystal lies 93 meV per atom above another structure of this formula, a measured one (COD 1533167) in space group P2_1/c.", "Spins are opposed in half of the Cu–Cu pairs at 3.17 Å and in all at 3.70 Å. The spins form alternating (1 −1 1) layers, 2.4 Å apart. The pairs that F bridges at over 140° are Cu–F–Cu at 3.70 Å (180°) and 3.84 Å (180°), all opposed.", "This is the lowest state found from ten collinear starts. The list's distances and energies, per Cu, are from rougher runs with fewer k-points, on the structure relaxed from parallel spins. With the two compared states relaxed and with the full k-points, this state lies 137 meV per Cu below parallel spins. The list leaves out further states, from −61 up. In the list, the state at 0 is a metal.", "Without a U, the gap in r²SCAN of a compound with moments on an open d shell can be several times too narrow."]}}